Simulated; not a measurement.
{"formula": "YRhPd2Ga4", "space_group": "R-3m", "property": "orbital make-up of the electronic states", "method": {"name": "r²SCAN, with Löwdin's projections of the states", "program": "our DFT code", "known_error": "In our tests on 61 crystals, our DFT code and VASP agreed within 0.05 eV on a centre and 1 point on a share nine times in ten, but another choice of orbitals often changes a share by 10 to 60% of itself, and typically moves a centre by 0.1 eV, or by 0.3 for an early metal's d and 0.7 for a metal's p."}, "notes": ["Our DFT code projects the states on free atoms' orbitals, made orthogonal by Löwdin's method, and our own script averages over energy, so counts and shares are approximate.", "A shell's centre is the mean energy of the middle 80% of its filled states, over all its element's atoms, and its marks are the means around their 10% and 90% points. Its count includes its share of the bonds, so a formally empty shell has one too.", "Energies are from the Fermi level, and states are counted down to −12 eV, or −17 for Y 4d, Ga 4s and Ga 4p. A shell may have gaps between its marks, so its centre is a mean and needn't be a level. Weight in a distant band can pull a mark far out, and the centre too.", "Densities of states are of both spins, and are converged to about 5%, except beside narrow peaks and in dips. Those at the Fermi level are averaged over about 0.1 eV, so beside a steep edge they take in its tail.", "The rest of the states lies in shells that aren't named, such as most elements' outer s, or in no orbital, as between the atoms. Most metals' empty p shells aren't projected on, so their neighbours' counts and shares take in part of that weight.", "The d shell of Y is wide enough to take in part of the neighbours' states, so its weight in the filled states and at the Fermi level can be too high."], "structure": {"cell": {"a": 4.22, "c": 26.191}, "sites": [["Y", "3a", 0, 0, 0], ["Rh", "3b", 0, 0, 0.5], ["Pd", "6c", 0, 0, 0.2368], ["Ga", "6c", 0, 0, 0.1332], ["Ga", "6c", 0, 0, 0.4]], "relaxed_in": "r²SCAN", "starting_structure": "a calculated one from the Alexandria database"}, "values": {"filled_shells": {"Y 4d": {"electrons_per_atom": 2.0, "centre_eV": -2.22, "lower_mark_eV": -6.5, "upper_mark_eV": -0.4}, "Rh 4d": {"electrons_per_atom": 8.4, "centre_eV": -2.94, "lower_mark_eV": -5.6, "upper_mark_eV": -1.3}, "Pd 4d": {"electrons_per_atom": 9.2, "centre_eV": -3.82, "lower_mark_eV": -5.6, "upper_mark_eV": -2.2}, "Ga 4s": {"electrons_per_atom": 1.1, "centre_eV": -7.13, "lower_mark_eV": -9.6, "upper_mark_eV": -2.3}, "Ga 4p": {"electrons_per_atom": 2.1, "centre_eV": -3.72, "lower_mark_eV": -8.0, "upper_mark_eV": -0.7}}, "states_at_the_fermi_level_per_eV_per_atom": 0.36, "mean_states_per_eV_per_atom_in_ranges_from_the_fermi_level": {"−1.5 to 0 eV": 0.39, "−0.3 to 0 eV": 0.41, "0 to 0.3 eV": 0.4, "0 to 1.5 eV": 0.39}, "shares_at_the_fermi_level_percent": {"Ga 4p": 36, "Rh 4d": 19, "Y 4d": 17, "Pd 4d": 16, "Ga 4s": 7, "the rest": 5}, "states_at_the_fermi_level_per_eV_per_atom_of_its_element": {"Y 4d": 0.49, "Rh 4d": 0.56, "Pd 4d": 0.23, "Ga 4s": 0.047, "Ga 4p": 0.26}}, "ground_state": {"method": "r²SCAN", "program": "our DFT code", "energy_above_hull_meV_per_atom": 91, "magnetic_order": "none"}, "notes_on_the_results": {"notes": ["Within 1.5 eV of the Fermi level the density of states, per eV and atom and averaged over about 0.1 eV, is highest (0.55) at −0.30 eV. Within 1.5 eV of the Fermi level it is lowest (0.24) at +1.45 eV."]}, "run_times": {"this_property": ["Our DFT code, r²SCAN single point with density of states (8 atoms, 10×10×10 k-mesh, 18×18×18 k-mesh for the density of states): 62 s on 16 vCPUs (Intel Xeon)."]}}